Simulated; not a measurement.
{"defect": "N in place of O", "place": "0.3 Å into the amorphous Si₃N₄ from interface 2, Si₃N₄ under SiO₂", "stack": "SiO₂ on Si₃N₄", "series": ["N on the O site of amorphous SiO₂ in a stack of SiO₂ on Si₃N₄, by its depth at interface 2, Si₃N₄ under SiO₂"], "model": "The clean cell has 264 atoms and is 11.3 × 11.3 Å in the plane. It repeats 14 Å of amorphous Si₃N₄ and 12 Å of amorphous SiO₂, with no vacuum. The two glasses are one small, fully bonded network, of about 2.8 g/cm³ in the nitride and 2.3 in the oxide. 7% of the nitride's atoms are H, which its band edges and permittivity leave out. The cell is one of 48 networks that were annealed by switching bonds under a model of springs, with 11 H atoms on chosen sorts of site. The learned potential PET-MAD relaxed the lowest, and r²SCAN chose among eight for a low energy, a clean gap and a usual density. The cell was aged until 47 anneals and pushes with PET-MAD proposed nothing that r²SCAN put 0.01 eV lower. r²SCAN then relaxed its atoms and its period. A real interface has many local structures, and this is only one.", "method": "Plane-wave PAW DFT in our DFT code, with waves that fade out about a cutoff of 510 eV and end at 561, the one k-point (¼, ¼, ¼) and 0.01 eV of Gaussian smearing. The meta-GGA r²SCAN and the screened hybrid HSE06 each relaxed all the atoms, at a fixed lattice. The learned potential PET-MAD, which knows no charge, relaxed 48 starts near this site and proposed 16 forms. Rough neutral single points, and then the relaxed states' orbitals, suggested which charges could be stable with the Fermi level between about -1.6 and 5.1 eV on HSE06's scale below. No charge past ±4 was tried, nor past ±2 in a cell that differs from the clean one only by an O atom or an added H. r²SCAN relaxed the likeliest forms, and some that were built by rule, with the charge +3, +2, +1, 0, −1, −2 or −3. In each charge that it held, it also relaxed any new form among the lowest two that another learned potential found from those forms and 32 or more distortions. That search had two rounds, whose starts and forms are counted together, repeats included. The second had more and other distortions, and handed up to twice as many forms to r²SCAN. HSE06 relaxed the lowest of them and further starts, with the charge +1, 0 or −1. Each charge's lowest state was then solved again, in every functional, with a free spin and a search for lower electronic states. A charge counts only if it stays at the defect. Its periodic images are removed by this study's own solution of Komsa and Pasquarello's model, with a Gaussian charge and a fitted dipole between layers of calculated permittivity, lined up at the far atoms. As a check, HSE06 relaxed each state again in a cell of twice the area, without that search. A layer's band edges are calculated apart, in the same functional on a k-mesh, and lined up by the potential at its inner atoms. They are the bulk material's, and lack a thin layer's confinement, though a monolayer's are those of the lone sheet. A crystal's have r²SCAN's shift from spin–orbit coupling, which nothing else has, and a glass's lie in the tails of its bands. No energy has vibrations or temperature.", "known_errors": "Against 10 measured levels of dangling bonds at Si and SiC under SiO₂, HSE06 was 0.58 eV off on average (28% of the gap). That failed our check, as it did no better between like cases than predicting no change. On Si its +1/0 levels were on average 0.31 eV too low (28%), and its 0/−1 levels 0.13 eV too high (12%). On SiC those of a C adatom over a second-layer C, which may not be the measured centre, were 2.01 eV too high (62%). Against 46 measured levels of main-group defects in bulk crystals, placed in the middle of such stacks' channels, HSE06 gave a value for 43, and was 0.13 eV off on average (7% of the gap). That missed our marks, but beat predicting no change between like cases. Against 24 measured levels of transition metals placed likewise, HSE06 was 0.18 eV off on average (13% of the gap). That passed our check. Against 9 measured levels in insulators, which are less surely assigned, HSE06 gave a value for 7, and was 0.54 eV off on average (8% of the insulator's calculated gap), mostly too low. That missed our marks, but beat predicting no change between like cases. Against 36 measured valence offsets at insulators, HSE06 was 0.73 eV off on average (36% of their size), mostly too low. That missed our marks, but beat predicting no change between like cases. HSE06's isotropic hyperfine couplings were a median of 22% from 9 measured ones. That missed our marks, but beat predicting no change between like cases. This stack's HSE06 barrier for holes from amorphous Si₃N₄ into amorphous SiO₂, as a mean over its interfaces, is 0.28 eV (11%) under one laboratory's measurement. At the nitride's K centre (a dangling bond on Si with three N behind it), HSE06 had the neutral's spin on that Si, as measured, at 6 of 6 sites, and the measured negative U at 2 of 6 sites (with no value at 1). The mean of its two levels was 1.22 eV too low (27% of the gap). This is no independent check. A 4×4 k-mesh moved r²SCAN's formation energies of seven defects by up to 0.03 eV (about 1%) in a stack on Si that is 12 Å wide, and a Si vacancy's by 0.18 eV (about 5%) in one of 11 Å. The search for forms had one round unless the method says two, and it can miss a lower one, above all in a glass. After one round, a harder search put some charge over 0.1 eV lower in r²SCAN in 18 of 70 random defects, by 0.55 eV on average (19% of those formation energies) and up to 1.3. After two, a third round did so in 8 of 50 others, by 0.47 eV on average (23% of those formation energies) and up to 1.0. A state with fewer than two unpaired electrons had our DFT code's light search for lower electronic states, and its standard one lowered none of 180 such states. In 139 defects, VASP's r²SCAN levels on the same structures differed by 0.02 eV on average (0.8% of the first layer's HSE06 gap).", "notes": ["A level within about 1 eV of an edge of amorphous Si₃N₄ may be that of a carrier which the glass traps by itself, beside the defect."], "conventions": "Edges, levels and orbitals count from each functional's own valence edge of amorphous Si₃N₄, where that layer comes nearest to the defect. A formation energy has the Fermi level there, and exchanges atoms with N₂ molecules and O₂ molecules. Atoms keep their numbers in the clean stack. The near atoms' places count from the defect's centre, with z across the layers. Each is at its periodic image nearest that, so a bond may cross the cell's edge. An IAO charge is an atom's charge in our DFT code's intrinsic atomic orbitals. A distortion includes any shift of whole layers against each other, which so small a cell can exaggerate.", "the_site_in_the_clean_stack_in_HSE06": {"atoms": [{"atom": "O250", "bonds_angstrom": ["Si 1.617", "Si 1.619"], "bond_angles_degrees": [164.9], "iao_charge": -0.92}]}, "band_edges_eV": {"HSE06": {"amorphous Si₃N₄": {"valence": 0.0, "conduction": 4.44}, "amorphous SiO₂": {"valence": -2.33, "conduction": 5.14}}, "HISS": {"amorphous Si₃N₄": {"valence": 0.0, "conduction": 5.27}, "amorphous SiO₂": {"valence": -2.54, "conduction": 6.0}}, "TASK": {"amorphous Si₃N₄": {"valence": 0.0, "conduction": 4.51}, "amorphous SiO₂": {"valence": -2.29, "conduction": 6.21}}, "r²SCAN": {"amorphous Si₃N₄": {"valence": 0.0, "conduction": 3.55}, "amorphous SiO₂": {"valence": -2.1, "conduction": 4.26}}}, "lowest held charges as the Fermi level rises through the gap of amorphous Si₃N₄": {"HSE06": ["+1", "0", "−1"], "HISS": ["+1", "0", "−1"], "TASK": ["0", "−1"], "r²SCAN": ["0", "−1"]}, "charge_transition_levels": [{"charges": "+1/0", "eV": {"HSE06": 0.48, "HISS": 0.73, "TASK": -0.41, "r²SCAN": -0.36}, "against amorphous Si₃N₄": {"in the gap": ["HSE06", "HISS"], "under the valence edge": ["TASK", "r²SCAN"]}, "in_HSE06": {"both_charges_can_be_the_lowest": true, "mass_weighted_distortion_angstrom_root_u": 5.2, "note": "The two charges differ in their bonds, so the distortion and any relaxation energy include that rebonding, which may have a barrier.", "from the edges of amorphous Si₃N₄, eV": {"over_valence": 0.48, "under_conduction": 3.96}, "from the edges of amorphous SiO₂, eV": {"over_valence": 2.81, "under_conduction": 4.66}, "at the fixed atoms of charge +1": {"vertical_level_eV": 4.31, "relaxation_energy_eV": 3.82}, "eV in a cell of twice the area": 0.48}}, {"charges": "0/−1", "eV": {"HSE06": 1.47, "HISS": 2.0, "TASK": 0.9, "r²SCAN": 0.91}, "against amorphous Si₃N₄": {"in the gap": ["HSE06", "HISS", "TASK", "r²SCAN"]}, "in_HSE06": {"both_charges_can_be_the_lowest": true, "mass_weighted_distortion_angstrom_root_u": 1.6, "from the edges of amorphous Si₃N₄, eV": {"over_valence": 1.47, "under_conduction": 2.97}, "from the edges of amorphous SiO₂, eV": {"over_valence": 3.8, "under_conduction": 3.67}, "at the fixed atoms of charge 0": {"vertical_level_eV": 2.61, "relaxation_energy_eV": 1.14}, "at the fixed atoms of charge −1": {"vertical_level_eV": 0.41, "relaxation_energy_eV": 1.06}, "eV in a cell of twice the area": 1.47}}], "U = E(q+1) + E(q−1) − 2E(q), in eV, by q": {"0": {"HSE06": 0.99, "HISS": 1.27, "TASK": 1.31, "r²SCAN": 1.26}}, "charge_states": [{"charge": "+1", "formation_energy_eV": {"HSE06": 4.53, "HISS": 4.41, "r²SCAN": 5.26}, "in_HSE06": {"net_spin_moment_mu_B": 0, "atoms": [{"atom": "N265", "bonds_angstrom": {"N51": 1.533, "Si132": 1.765, "Si130": 1.816}, "bond_angles_degrees": [111.6, 117.0, 130.9], "iao_charge": -0.74}], "new_bonds_angstrom": {"N51–N265": 1.53, "Si130–N265": 1.82, "Si132–N265": 1.76}, "largest_move_of_a_host_atom_angstrom": {"within 5 Å": 0.7, "beyond": 0.15}, "included_correction_for_periodic_images_eV": 0.14, "near_atoms_angstrom": {"N265": [-0.34, -0.24, 0.46], "Si130": [-0.67, -0.81, -1.23], "Si132": [1.08, 0.56, 1.15], "N51": [-1.34, -0.66, 1.54], "N29": [1.75, 1.69, 0.02], "O216": [-0.82, 0.38, -2.34], "O215": [0.46, -1.75, -1.92], "O198": [-2.12, -1.51, -0.89], "N22": [0.32, 1.17, 2.63], "N57": [2.31, -0.54, 1.67], "O221": [-0.5, 2.85, -0.39], "Si157": [-1.41, 1.03, 2.58], "Si119": [-2.8, -1.3, 0.57], "N37": [-0.51, -3.03, 0.79], "Si117": [-0.68, -2.21, 2.28], "Si124": [-2.04, 2.62, -0.13], "N8": [-2.26, 1.98, 1.48]}}, "change of HSE06's formation energy in a cell of twice the area, eV": 0.0, "higher_forms_without_the_electronic_search": {"r²SCAN": [{"eV_higher": 0.7, "net_spin_moment_mu_B": 0, "new_bonds_angstrom": {"N29–N265": 1.61, "Si130–N265": 1.77, "Si132–N265": 1.68}}]}}, {"charge": "0", "formation_energy_eV": {"HSE06": 5.01, "HISS": 5.14, "r²SCAN": 4.9}, "in_HSE06": {"net_spin_moment_mu_B": 1, "atoms": [{"atom": "N265", "bonds_angstrom": {"Si132": 1.687, "Si130": 1.7}, "bond_angles_degrees": [160.1], "iao_charge": -0.83}], "new_bonds_angstrom": {"Si130–N265": 1.7, "Si132–N265": 1.69}, "largest_move_of_a_host_atom_angstrom": {"within 5 Å": 0.14, "beyond": 0.06}, "hirshfeld_spins": {"N265": 0.69}, "hyperfine_couplings_MHz": [{"atom": "N265", "isotope": "N-14", "isotropic": 28.1, "principal_values": [-11.2, -9.8, 105.3]}, {"atom": "Si132", "isotope": "Si-29", "isotropic": 38.1, "principal_values": [36.3, 38.8, 39.4]}, {"atom": "Si130", "isotope": "Si-29", "isotropic": 36.0, "principal_values": [34.8, 36.0, 37.2]}, {"atom": "N29", "isotope": "N-14", "isotropic": 16.3, "principal_values": [11.4, 11.5, 26.2]}], "localised_orbitals": [{"eV": 2.03, "spin": "down", "filling": 0.0, "share_on_the_near_atoms": 0.96, "largest_shares": {"N265": 0.67}}], "included_correction_for_periodic_images_eV": 0.0, "near_atoms_angstrom": {"N265": [0.0, 0.0, 0.0], "Si132": [1.12, 0.58, 1.13], "Si130": [-0.63, -0.76, -1.38], "N29": [1.82, 1.79, 0.08], "O198": [-2.0, -1.42, -0.76], "O216": [-0.88, 0.31, -2.59], "N51": [-1.71, -0.77, 2.04], "O215": [0.41, -1.79, -2.1], "N22": [0.28, 1.07, 2.61], "N57": [2.32, -0.55, 1.69], "O221": [-0.47, 2.89, -0.39], "Si119": [-2.73, -1.28, 0.72], "Si157": [-1.47, 0.87, 2.61], "N37": [-0.57, -2.97, 0.94], "Si124": [-1.99, 2.56, -0.1], "N8": [-2.24, 1.91, 1.49], "Si117": [-0.82, -2.18, 2.45]}}, "change of HSE06's formation energy in a cell of twice the area, eV": 0.0}, {"charge": "−1", "formation_energy_eV": {"HSE06": 6.48, "HISS": 7.15, "r²SCAN": 5.81}, "in_HSE06": {"net_spin_moment_mu_B": 0, "atoms": [{"atom": "N265", "bonds_angstrom": {"Si132": 1.604, "Si130": 1.616}, "bond_angles_degrees": [157.9], "iao_charge": -1.25}], "new_bonds_angstrom": {"Si130–N265": 1.62, "Si132–N265": 1.6}, "largest_move_of_a_host_atom_angstrom": {"within 5 Å": 0.2, "beyond": 0.13}, "localised_orbitals": [{"eV": 0.52, "spin": "both", "filling": 1.0, "share_on_the_near_atoms": 0.9, "largest_shares": {"N265": 0.61}}, {"eV": 1.06, "spin": "both", "filling": 1.0, "share_on_the_near_atoms": 0.95, "largest_shares": {"N265": 0.62}}], "included_correction_for_periodic_images_eV": 0.16, "near_atoms_angstrom": {"N265": [-0.02, -0.09, 0.04], "Si132": [1.08, 0.53, 1.03], "Si130": [-0.62, -0.76, -1.3], "N29": [1.86, 1.85, 0.13], "O198": [-2.06, -1.45, -0.79], "O216": [-0.91, 0.25, -2.59], "O215": [0.37, -1.82, -2.09], "N22": [0.28, 1.06, 2.6], "N51": [-1.81, -0.81, 2.13], "N57": [2.33, -0.54, 1.68], "O221": [-0.45, 2.9, -0.4], "Si157": [-1.46, 0.84, 2.59], "Si119": [-2.72, -1.29, 0.71], "N37": [-0.6, -2.99, 0.96], "Si124": [-1.96, 2.53, -0.1], "N8": [-2.23, 1.9, 1.49], "Si117": [-0.85, -2.17, 2.45]}}, "change of HSE06's formation energy in a cell of twice the area, eV": 0.0, "higher_forms_without_the_electronic_search": {"r²SCAN": [{"eV_higher": 0.52, "net_spin_moment_mu_B": 0, "new_bonds_angstrom": {"Si130–N265": 1.71, "Si132–N265": 1.7, "Si157–N265": 1.81}, "broken_bonds_angstrom": {"N26–Si157": 3.17}}]}}], "to_add_to_HSE06's_formation_energies_eV": {"with N from amorphous Si₃N₄ that is in equilibrium with the element Si": 1.57, "with O from amorphous SiO₂ that is in equilibrium with the element Si": -4.29}, "charges_tried_and_not_held": {"r²SCAN": {"+3": "a hole lay in the stack's own filled states, wholly or in part", "+2": "a hole lay in the stack's own filled states, wholly or in part", "−2": "the charge or a change of bonds went elsewhere in the stack", "−3": "the charge or a change of bonds went elsewhere in the stack"}}, "agreement_of_the_functionals": {"formation_energies_of_one_sign": "3 of 3"}, "run_times": ["r²SCAN relaxation in our DFT code, 13 runs (264 atoms): 37 to 272 s each on 16 vCPUs (AMD EPYC, Intel Xeon).", "search of the defect's forms with the learned potential PET-MAD, 2 runs (264 atoms): 191 to 262 s each on 16 vCPUs (AMD EPYC).", "r²SCAN single point with a search for lower states in our DFT code (264 atoms): 89 s on 16 vCPUs (AMD EPYC).", "r²SCAN rough single points on the proposed forms in our DFT code, 2 runs (264 atoms): 196 to 211 s each on 16 vCPUs (AMD EPYC 9755, Intel Xeon Platinum 8375C).", "relaxations with a learned potential, and not DFT, 6 runs (264 atoms): 7 to 13 s each on one shared H100.", "r²SCAN relaxation in our DFT code, 3 runs (264 atoms): 12 to 33 s each on one H100.", "r²SCAN single point with a search for lower states in our DFT code, 3 runs (264 atoms): 11 to 13 s each on one H100.", "HSE06 relaxation in our DFT code (264 atoms): 22 s on one H200.", "HSE06 single point with a search for lower states in our DFT code (264 atoms): 29 s on one H200.", "HSE06 relaxation in our DFT code, 3 runs (264 atoms): 245 to 1,362 s each on 16 vCPUs (AMD EPYC, Intel Xeon).", "HSE06 single point with a search for lower states in our DFT code, 6 runs (264 atoms): 29 to 74 s each on one H100.", "HISS single point with a search for lower states in our DFT code, 3 runs (264 atoms): 44 to 73 s each on one H100.", "HISS single point with a search for lower states in our DFT code (264 atoms): 62 s on one H200.", "TASK single point with a search for lower states in our DFT code, 3 runs (264 atoms): 11 to 15 s each on one H100.", "TASK single point with a search for lower states in our DFT code (264 atoms): 92 s on 16 vCPUs (AMD EPYC).", "HSE06 relaxation in our DFT code (528 atoms): 490 s on 60 vCPUs (Intel Xeon).", "HSE06 relaxation in our DFT code, 3 runs (528 atoms): 29 to 52 s each on one H100."]}